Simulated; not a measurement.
{"material": "Ag₃Sb on diamond(001)", "family": "contacts to diamond", "design": {"semiconductor": "diamond", "face": "(001)", "contact": "Ag3Sb", "termination": null}, "name": "Ag₃Sb on diamond(001)", "semiconductor": "diamond", "semiconductor_face": "(001)", "contact": "Ag3Sb", "contact_structure": "relaxed from COD 1510041", "contact_space_group": "Pmmn", "spin": "none, so any magnetic order is left out", "terminating_element": null, "segregated_element": null, "method": "Periodic cells of alternating semiconductor and contact, each with two interfaces and its own orientation of the contact, which takes the strain. The learned potential PET-MAD chose each cell's endings and arrangement. Our DFT code then relaxed all but the semiconductor's middle in r²SCAN (PAW, 480 eV). A barrier joins r²SCAN's Fermi level to the bulk's HSE06 band edges through the electrostatic potential in that middle, with spin–orbit coupling in the valence edge. It and the interface energy are means of the cell's two interfaces. The interface energy is against the bulk semiconductor and the strained contact, whose strain energy is the learned potential's, at the chemical potentials given, and against the pure element for any added atoms. A relaxation has settled once its forces are under 0.12 eV/Å and the next step promises under 0.03 eV, or once they are under 0.35 eV/Å and two steps have gained under 0.03 eV.", "check_against_measurements": {"summary": "This method failed its comparison with measurements on such contacts. Against published hole barriers of 38 contacts on bare or terminated diamond, it was 0.62 eV off (root mean square), and 0.31 eV too high on average. The difference between two contacts or terminations was 0.66 eV off, which ties with the 0.67 eV of predicting none. Compounds and interface energies are unchecked. That comparison came before terminated faces were made to keep their order, and a rerun of most of those cases was no better. The calculated gap is 5.30 eV, against a measured 5.47 (as quoted by Baumann and Nemanich, Journal of Applied Physics 83, 2072, 1998). So these values are this method's, and aren't known to be a real contact's.", "properties": {}}, "notes": ["every interface is clean and at 0 K; the search lets the outer 3 to 4 Å of each crystal mix, which for a reactive metal can take up most or all of the contact, as that may be only 11 Å thick", "the search is short and can miss the lowest arrangement, and the barriers have no image lowering or band bending", "the k-mesh is shifted to leave out the zone's centre, so states at a band's very edge aren't sampled; a negative barrier means that the Fermi level lies in the band, and its size is rough", "VASP supplied the band edges' small steps from the k-mesh to the true extrema, and the spin–orbit shift"], "caution": "Some of these results are doubtful; see the notes after them.", "electron_barrier_eV": 4.13, "hole_barrier_eV": 1.17, "hse06_band_gap_eV": 5.3, "interface_energy_J_per_m2": 4.67, "values_are": "means over the cells", "cells_without_a_result": 0, "barrier_standard_error_eV": 0.13, "barrier_standard_error_is": "from these cells' scatter", "chemical_potentials_against_the_elements_eV": {"C": 0.0, "Ag": 0.04, "Sb": 0.04}, "cells": [{"contact_face": "(110)", "contact_strains_percent": [-2.4, -5.2], "area_angstrom2": 38.0, "formula": "C112Ag19Sb9", "electron_barrier_eV": 4.04, "hole_barrier_eV": 1.26, "interface_energy_J_per_m2": 4.62, "rough_electron_barriers_at_the_semiconductors_upper_and_lower_faces_from_the_field_in_its_middle_eV": [3.7, 4.38], "k_mesh": [6, 4, 1], "largest_force_eV_per_angstrom": 0.192, "relaxation_settled": true, "thickest_mixed_layer_angstrom": 0.0, "contact_atoms": 28, "contact_atoms_over_3.6_angstrom_from_the_semiconductors": 22, "structure_from_the_learned_potential": {"lattice_angstrom": [[5.035, 0.0, 0.0], [0.0, 7.553, 0.0], [1.07, 3.254, 32.89]], "species": ["Ag", "Ag", "Ag", "Ag", "Sb", "Sb", "Ag", "Sb", "C", "C", "C", "C", "C", "C", "C", "C", "C", "C", "C", "C", "C", "C", "C", "C", "C", "C", "C", "C", "C", "C", "C", "C", "C", "C", "C", "C", "C", "C", "C", "C", "C", "C", "C", "C", "C", "C", "C", "C", "C", "C", "C", "C", "C", "C", "C", "C", "C", "C", "C", "C", "C", "C", "C", "C", "C", "C", "C", "C", "C", "C", "C", "C", "C", "C", "C", "C", "C", "C", "C", "C", "C", "C", "C", "C", "C", "C", "C", "C", "C", "C", "C", "C", "C", "C", "C", "C", "C", "C", "C", "C", "C", "C", "C", "C", "C", "C", "C", "C", "C", "C", "C", "C", "C", "C", "C", "C", "C", "C", "C", "C", "Sb", "Sb", "Ag", "Ag", "Ag", "Ag", "Ag", "Ag", "Sb", "Sb", "Ag", "Ag", "Ag", "Ag", "Ag", "Ag", "Sb", "Sb", "Ag", "Ag"], "cartesian_positions_angstrom": [[0.308, 0.862, -12.428], [3.669, 4.835, -12.048], [1.146, 3.526, -11.81], [2.784, 7.52, -11.473], [3.758, 2.564, -10.15], [1.15, 5.591, -10.022], [1.237, 1.615, -9.788], [3.824, 6.988, -8.854], [3.778, 3.073, -7.955], [1.26, 2.989, -7.948], [1.261, 4.59, -7.929], [3.776, 4.714, -7.829], [0.015, 2.65, -7.154], [2.506, 2.647, -7.155], [2.101, 7.527, -7.124], [0.42, 7.533, -7.111], [0.016, 4.954, -7.071], [2.502, 4.959, -7.072], [2.48, 1.278, -6.336], [0.038, 1.286, -6.331], [0.061, 6.28, -6.265], [2.457, 6.287, -6.266], [2.51, 3.777, -6.12], [0.007, 3.777, -6.115], [3.777, 1.242, -5.436], [3.777, 6.316, -5.406], [1.26, 1.31, -5.358], [1.258, 6.257, -5.313], [3.773, 3.776, -5.285], [1.26, 3.772, -5.268], [3.775, 0.003, -4.495], [1.26, 7.558, -4.464], [3.776, 2.506, -4.458], [3.778, 5.05, -4.452], [1.259, 2.518, -4.425], [1.258, 5.034, -4.415], [2.518, 0.0, -3.561], [2.518, 2.518, -3.561], [2.518, 5.036, -3.561], [0.0, 0.0, -3.561], [0.0, 2.518, -3.561], [0.0, 5.036, -3.561], [2.518, 1.259, -2.67], [2.518, 3.777, -2.67], [2.518, 6.294, -2.67], [0.0, 1.259, -2.67], [0.0, 3.777, -2.67], [5.036, 6.294, -2.67], [3.777, 6.294, -1.78], [3.777, 1.259, -1.78], [3.777, 3.777, -1.78], [1.259, 6.294, -1.78], [1.259, 1.259, -1.78], [1.259, 3.777, -1.78], [3.777, 7.553, -0.89], [3.777, 2.518, -0.89], [3.777, 5.036, -0.89], [1.259, 7.553, -0.89], [1.259, 2.518, -0.89], [1.259, 5.036, -0.89], [0.0, 5.036, 0.0], [0.0, 0.0, 0.0], [0.0, 2.518, 0.0], [2.518, 5.036, 0.0], [2.518, 0.0, 0.0], [2.518, 2.518, 0.0], [0.0, 6.294, 0.89], [0.0, 1.259, 0.89], [0.0, 3.777, 0.89], [2.518, 6.294, 0.89], [2.518, 1.259, 0.89], [2.518, 3.777, 0.89], [1.259, 3.777, 1.78], [1.259, 6.294, 1.78], [1.259, 1.259, 1.78], [3.777, 3.777, 1.78], [3.777, 6.294, 1.78], [3.777, 1.259, 1.78], [1.259, 5.036, 2.67], [1.259, 7.553, 2.67], [1.259, 2.518, 2.67], [3.777, 5.036, 2.67], [3.777, 7.553, 2.67], [3.777, 2.518, 2.67], [2.518, 2.518, 3.561], [2.518, 5.036, 3.561], [2.518, 0.0, 3.561], [5.036, 2.518, 3.561], [5.036, 5.036, 3.561], [5.036, 0.0, 3.561], [2.509, 6.3, 4.45], [0.003, 3.773, 4.45], [2.509, 3.776, 4.448], [2.517, 1.255, 4.446], [0.017, 6.302, 4.451], [0.02, 1.256, 4.448], [3.785, 1.25, 5.281], [3.781, 6.305, 5.285], [3.772, 3.773, 5.282], [1.259, 3.773, 5.388], [1.263, 6.299, 5.399], [1.269, 1.258, 5.39], [3.779, 2.488, 6.112], [3.771, 5.061, 6.112], [3.778, 0.004, 6.153], [1.259, 5.031, 6.316], [1.265, 0.005, 6.328], [1.258, 2.52, 6.319], [2.611, 5.04, 7.127], [4.936, 2.505, 7.123], [2.618, 2.495, 7.126], [4.939, 5.046, 7.118], [2.616, 7.552, 7.158], [4.943, 0.007, 7.153], [3.088, 3.77, 7.797], [4.477, 3.778, 7.8], [2.931, 1.259, 7.969], [4.632, 1.268, 7.97], [4.617, 6.285, 7.944], [2.931, 6.279, 7.957], [1.251, 1.344, 9.609], [1.265, 6.123, 9.658], [2.169, 3.021, 11.569], [3.818, 6.704, 11.582], [1.35, 5.622, 12.439], [4.671, 1.806, 12.214], [2.229, 0.719, 13.373], [3.88, 4.42, 13.316], [4.738, 7.148, 14.376], [1.357, 3.329, 14.361], [2.304, 5.956, 15.411], [3.839, 2.213, 15.434], [1.366, 1.094, 16.416], [4.76, 4.841, 16.376], [2.27, 3.752, 17.377], [3.86, 0.016, 17.4], [4.749, 2.614, 18.596], [1.379, 6.412, 18.373], [2.261, 1.522, 19.41], [3.89, 5.291, 19.32]]}, "structure_relaxed_in_r2scan": {"lattice_angstrom": [[5.035, 0.0, 0.0], [0.0, 7.553, 0.0], [1.158, 3.291, 32.951]], "species": ["Ag", "Ag", "Ag", "Ag", "Sb", "Sb", "Ag", "Sb", "C", "C", "C", "C", "C", "C", "C", "C", "C", "C", "C", "C", "C", "C", "C", "C", "C", "C", "C", "C", "C", "C", "C", "C", "C", "C", "C", "C", "C", "C", "C", "C", "C", "C", "C", "C", "C", "C", "C", "C", "C", "C", "C", "C", "C", "C", "C", "C", "C", "C", "C", "C", "C", "C", "C", "C", "C", "C", "C", "C", "C", "C", "C", "C", "C", "C", "C", "C", "C", "C", "C", "C", "C", "C", "C", "C", "C", "C", "C", "C", "C", "C", "C", "C", "C", "C", "C", "C", "C", "C", "C", "C", "C", "C", "C", "C", "C", "C", "C", "C", "C", "C", "C", "C", "C", "C", "C", "C", "C", "C", "C", "C", "Sb", "Sb", "Ag", "Ag", "Ag", "Ag", "Ag", "Ag", "Sb", "Sb", "Ag", "Ag", "Ag", "Ag", "Ag", "Ag", "Sb", "Sb", "Ag", "Ag"], "cartesian_positions_angstrom": [[0.252, 0.914, -12.422], [3.656, 4.894, -11.888], [1.117, 3.575, -11.921], [2.71, 7.572, -11.498], [3.738, 2.544, -10.164], [1.174, 5.612, -10.035], [1.219, 1.725, -9.824], [3.835, 6.963, -8.823], [3.776, 3.056, -7.962], [1.259, 2.987, -7.954], [1.261, 4.593, -7.928], [3.774, 4.75, -7.84], [0.007, 2.642, -7.157], [2.511, 2.644, -7.159], [2.115, 7.528, -7.123], [0.406, 7.524, -7.119], [0.018, 4.961, -7.067], [2.498, 4.964, -7.069], [2.483, 1.284, -6.336], [0.038, 1.28, -6.333], [0.059, 6.275, -6.254], [2.456, 6.28, -6.26], [2.512, 3.777, -6.125], [0.004, 3.776, -6.124], [3.777, 1.243, -5.435], [3.774, 6.313, -5.397], [1.261, 1.305, -5.362], [1.259, 6.259, -5.307], [3.776, 3.777, -5.284], [1.259, 3.77, -5.27], [3.776, 0.003, -4.493], [1.259, 7.558, -4.46], [3.777, 2.504, -4.459], [3.776, 5.048, -4.449], [1.259, 2.517, -4.428], [1.259, 5.032, -4.414], [2.518, 0.0, -3.561], [2.518, 2.518, -3.561], [2.518, 5.036, -3.561], [0.0, 0.0, -3.561], [0.0, 2.518, -3.561], [0.0, 5.036, -3.561], [2.518, 1.259, -2.67], [2.518, 3.777, -2.67], [2.518, 6.294, -2.67], [0.0, 1.259, -2.67], [0.0, 3.777, -2.67], [5.036, 6.294, -2.67], [3.777, 6.294, -1.78], [3.777, 1.259, -1.78], [3.777, 3.777, -1.78], [1.259, 6.294, -1.78], [1.259, 1.259, -1.78], [1.259, 3.777, -1.78], [3.777, 7.553, -0.89], [3.777, 2.518, -0.89], [3.777, 5.036, -0.89], [1.259, 7.553, -0.89], [1.259, 2.518, -0.89], [1.259, 5.036, -0.89], [0.0, 5.036, 0.0], [0.0, 0.0, 0.0], [0.0, 2.518, 0.0], [2.518, 5.036, 0.0], [2.518, 0.0, 0.0], [2.518, 2.518, 0.0], [0.0, 6.294, 0.89], [0.0, 1.259, 0.89], [0.0, 3.777, 0.89], [2.518, 6.294, 0.89], [2.518, 1.259, 0.89], [2.518, 3.777, 0.89], [1.259, 3.777, 1.78], [1.259, 6.294, 1.78], [1.259, 1.259, 1.78], [3.777, 3.777, 1.78], [3.777, 6.294, 1.78], [3.777, 1.259, 1.78], [1.259, 5.036, 2.67], [1.259, 7.553, 2.67], [1.259, 2.518, 2.67], [3.777, 5.036, 2.67], [3.777, 7.553, 2.67], [3.777, 2.518, 2.67], [2.518, 2.518, 3.561], [2.518, 5.036, 3.561], [2.518, 0.0, 3.561], [5.036, 2.518, 3.561], [5.036, 5.036, 3.561], [5.036, 0.0, 3.561], [2.506, 6.297, 4.451], [0.01, 3.778, 4.451], [2.506, 3.777, 4.451], [2.509, 1.256, 4.449], [0.012, 6.297, 4.45], [0.012, 1.256, 4.449], [3.777, 1.251, 5.287], [3.777, 6.303, 5.286], [3.774, 3.776, 5.287], [1.258, 3.773, 5.403], [1.258, 6.298, 5.401], [1.26, 1.258, 5.397], [3.777, 2.494, 6.121], [3.778, 5.059, 6.121], [3.778, -0.0, 6.155], [1.261, 5.035, 6.329], [1.255, 0.003, 6.33], [1.255, 2.515, 6.334], [2.612, 5.049, 7.14], [4.937, 2.506, 7.14], [2.609, 2.502, 7.14], [4.944, 5.05, 7.136], [2.606, 7.553, 7.155], [4.941, -0.004, 7.155], [3.081, 3.776, 7.822], [4.477, 3.78, 7.82], [2.916, 1.261, 7.974], [4.638, 1.263, 7.98], [4.634, 6.286, 7.978], [2.924, 6.289, 7.973], [1.218, 1.354, 9.634], [1.26, 6.122, 9.66], [2.473, 3.06, 11.454], [4.012, 6.727, 11.618], [1.558, 5.592, 12.477], [4.858, 1.858, 12.218], [2.396, 0.748, 13.285], [4.015, 4.438, 13.353], [4.894, 7.172, 14.457], [1.478, 3.27, 14.39], [2.446, 5.989, 15.388], [3.938, 2.202, 15.405], [1.46, 1.138, 16.475], [4.866, 4.826, 16.381], [2.372, 3.761, 17.353], [3.948, 0.033, 17.416], [4.868, 2.631, 18.737], [1.488, 6.445, 18.313], [2.381, 1.586, 19.425], [3.919, 5.269, 19.305]]}}, {"contact_face": "(010)", "contact_strains_percent": [3.1, -5.2], "area_angstrom2": 25.4, "formula": "C68Ag14Sb5", "electron_barrier_eV": 3.79, "hole_barrier_eV": 1.51, "interface_energy_J_per_m2": 4.6, "rough_electron_barriers_at_the_semiconductors_upper_and_lower_faces_from_the_field_in_its_middle_eV": [3.97, 3.6], "k_mesh": [6, 6, 1], "largest_force_eV_per_angstrom": 0.243, "relaxation_settled": true, "thickest_mixed_layer_angstrom": 0.0, "contact_atoms": 19, "contact_atoms_over_3.6_angstrom_from_the_semiconductors": 14, "structure_from_the_learned_potential": {"lattice_angstrom": [[5.035, 0.0, 0.0], [0.0, 5.035, 0.0], [-0.227, 1.338, 31.042]], "species": ["Ag", "Ag", "Ag", "Sb", "C", "C", "C", "C", "C", "C", "C", "C", "C", "C", "C", "C", "C", "C", "C", "C", "C", "C", "C", "C", "C", "C", "C", "C", "C", "C", "C", "C", "C", "C", "C", "C", "C", "C", "C", "C", "C", "C", "C", "C", "C", "C", "C", "C", "C", "C", "C", "C", "C", "C", "C", "C", "C", "C", "C", "C", "C", "C", "C", "C", "C", "C", "C", "C", "C", "C", "C", "C", "Sb", "Ag", "Ag", "Ag", "Ag", "Sb", "Ag", "Ag", "Ag", "Sb", "Ag", "Ag", "Ag", "Sb", "Ag"], "cartesian_positions_angstrom": [[1.271, 4.581, -10.813], [3.797, 2.883, -10.338], [1.286, 2.362, -9.143], [3.766, 0.191, -8.776], [0.4, 0.002, -7.083], [2.108, 0.0, -7.083], [1.981, 2.516, -6.961], [0.533, 2.514, -6.96], [0.088, 3.787, -6.26], [2.426, 3.789, -6.259], [0.091, 1.246, -6.24], [2.423, 1.246, -6.245], [3.777, 3.773, -5.438], [3.776, 1.261, -5.434], [1.257, 3.8, -5.25], [1.259, 1.234, -5.236], [3.775, 2.519, -4.507], [3.773, 0.0, -4.505], [1.262, 2.518, -4.406], [1.26, 5.033, -4.394], [2.518, 2.518, -3.561], [2.518, 0.0, -3.561], [0.0, 2.518, -3.561], [0.0, 0.0, -3.561], [2.518, 3.777, -2.67], [2.518, 1.259, -2.67], [0.0, 3.777, -2.67], [0.0, 1.259, -2.67], [3.777, 1.259, -1.78], [3.777, 3.777, -1.78], [1.259, 1.259, -1.78], [1.259, 3.777, -1.78], [3.777, 2.518, -0.89], [3.777, 5.036, -0.89], [1.259, 2.518, -0.89], [1.259, 5.036, -0.89], [0.0, 0.0, 0.0], [0.0, 2.518, 0.0], [2.518, 0.0, 0.0], [2.518, 2.518, 0.0], [0.0, 1.259, 0.89], [0.0, 3.777, 0.89], [2.518, 1.259, 0.89], [2.518, 3.777, 0.89], [1.259, 3.777, 1.78], [1.259, 1.259, 1.78], [3.777, 3.777, 1.78], [3.777, 1.259, 1.78], [1.259, 0.0, 2.67], [1.259, 2.518, 2.67], [3.777, 0.0, 2.67], [3.777, 2.518, 2.67], [2.518, 2.518, 3.561], [2.518, 0.0, 3.561], [5.036, 2.518, 3.561], [5.036, 0.0, 3.561], [5.036, 3.778, 4.394], [2.518, 3.774, 4.419], [2.523, 1.263, 4.515], [5.042, 1.258, 4.503], [3.795, 3.773, 5.253], [1.247, 3.777, 5.256], [3.776, 1.257, 5.438], [1.268, 1.26, 5.438], [3.78, 4.937, 6.246], [1.257, 4.943, 6.244], [3.787, 2.613, 6.26], [1.27, 2.612, 6.257], [2.517, 4.537, 6.997], [2.529, 3.023, 7.017], [5.038, 4.631, 7.06], [5.05, 2.93, 7.075], [4.992, 1.3, 8.764], [2.527, 0.049, 9.11], [2.466, 2.572, 9.486], [3.715, 4.189, 11.477], [1.171, 0.791, 11.412], [1.155, 3.319, 12.621], [3.659, 1.639, 12.819], [3.474, 4.157, 14.431], [0.966, 0.676, 14.34], [3.513, 1.568, 15.89], [0.958, 3.237, 15.779], [0.988, 0.702, 17.283], [3.511, 4.17, 17.511], [1.036, 3.363, 19.072], [3.558, 1.663, 18.927]]}, "structure_relaxed_in_r2scan": {"lattice_angstrom": [[5.035, 0.0, 0.0], [0.0, 5.035, 0.0], [-0.429, 1.383, 31.127]], "species": ["Ag", "Ag", "Ag", "Sb", "C", "C", "C", "C", "C", "C", "C", "C", "C", "C", "C", "C", "C", "C", "C", "C", "C", "C", "C", "C", "C", "C", "C", "C", "C", "C", "C", "C", "C", "C", "C", "C", "C", "C", "C", "C", "C", "C", "C", "C", "C", "C", "C", "C", "C", "C", "C", "C", "C", "C", "C", "C", "C", "C", "C", "C", "C", "C", "C", "C", "C", "C", "C", "C", "C", "C", "C", "C", "Sb", "Ag", "Ag", "Ag", "Ag", "Sb", "Ag", "Ag", "Ag", "Sb", "Ag", "Ag", "Ag", "Sb", "Ag"], "cartesian_positions_angstrom": [[1.282, 4.486, -10.83], [3.795, 2.839, -10.278], [1.274, 2.351, -9.088], [3.781, 0.186, -8.792], [0.401, 0.002, -7.082], [2.123, 0.002, -7.096], [1.993, 2.512, -6.961], [0.532, 2.512, -6.966], [0.086, 3.783, -6.262], [2.431, 3.791, -6.265], [0.092, 1.248, -6.249], [2.427, 1.24, -6.251], [3.775, 3.78, -5.446], [3.776, 1.264, -5.44], [1.26, 3.795, -5.248], [1.262, 1.238, -5.24], [3.777, 2.521, -4.509], [3.776, 0.005, -4.508], [1.259, 2.517, -4.409], [1.259, 5.033, -4.392], [2.518, 2.518, -3.561], [2.518, 0.0, -3.561], [0.0, 2.518, -3.561], [0.0, 0.0, -3.561], [2.518, 3.777, -2.67], [2.518, 1.259, -2.67], [0.0, 3.777, -2.67], [0.0, 1.259, -2.67], [3.777, 1.259, -1.78], [3.777, 3.777, -1.78], [1.259, 1.259, -1.78], [1.259, 3.777, -1.78], [3.777, 2.518, -0.89], [3.777, 5.036, -0.89], [1.259, 2.518, -0.89], [1.259, 5.036, -0.89], [0.0, 0.0, 0.0], [0.0, 2.518, 0.0], [2.518, 0.0, 0.0], [2.518, 2.518, 0.0], [0.0, 1.259, 0.89], [0.0, 3.777, 0.89], [2.518, 1.259, 0.89], [2.518, 3.777, 0.89], [1.259, 3.777, 1.78], [1.259, 1.259, 1.78], [3.777, 3.777, 1.78], [3.777, 1.259, 1.78], [1.259, 0.0, 2.67], [1.259, 2.518, 2.67], [3.777, 0.0, 2.67], [3.777, 2.518, 2.67], [2.518, 2.518, 3.561], [2.518, 0.0, 3.561], [5.036, 2.518, 3.561], [5.036, 0.0, 3.561], [5.033, 3.774, 4.4], [2.521, 3.775, 4.408], [2.518, 1.261, 4.505], [5.031, 1.261, 4.506], [3.789, 3.776, 5.252], [1.249, 3.779, 5.244], [3.772, 1.264, 5.44], [1.26, 1.265, 5.434], [3.785, 4.948, 6.244], [1.255, 4.95, 6.238], [3.789, 2.61, 6.264], [1.26, 2.613, 6.254], [2.518, 4.554, 7.001], [2.521, 3.036, 7.014], [5.042, 4.656, 7.069], [5.046, 2.918, 7.075], [5.005, 1.25, 8.729], [2.546, 0.002, 9.142], [2.477, 2.518, 9.301], [3.522, 4.059, 11.52], [1.091, 0.697, 11.408], [0.905, 3.225, 12.809], [3.519, 1.532, 12.799], [3.48, 4.143, 14.459], [0.97, 0.629, 14.358], [3.438, 1.524, 16.011], [0.936, 3.193, 15.817], [0.923, 0.63, 17.317], [3.418, 4.124, 17.594], [0.862, 3.315, 19.183], [3.383, 1.594, 19.001]]}}, {"contact_face": "(011)", "contact_strains_percent": [3.1, -5.7], "area_angstrom2": 38.0, "formula": "C124Ag17Sb8", "electron_barrier_eV": 4.36, "hole_barrier_eV": 0.93, "interface_energy_J_per_m2": 4.7, "k_mesh": [6, 4, 1], "largest_force_eV_per_angstrom": 0.392, "relaxation_settled": false, "thickest_mixed_layer_angstrom": 0.0, "contact_atoms": 25, "contact_atoms_over_3.6_angstrom_from_the_semiconductors": 17, "structure_from_the_learned_potential": {"lattice_angstrom": [[5.035, 0.0, 0.0], [0.0, 7.553, 0.0], [-0.045, -0.75, 32.765]], "species": ["Ag", "Ag", "Ag", "Ag", "Ag", "Sb", "Sb", "Ag", "Sb", "C", "C", "C", "C", "C", "C", "C", "C", "C", "C", "C", "C", "C", "C", "C", "C", "C", "C", "C", "C", "C", "C", "C", "C", "C", "C", "C", "C", "C", "C", "C", "C", "C", "C", "C", "C", "C", "C", "C", "C", "C", "C", "C", "C", "C", "C", "C", "C", "C", "C", "C", "C", "C", "C", "C", "C", "C", "C", "C", "C", "C", "C", "C", "C", "C", "C", "C", "C", "C", "C", "C", "C", "C", "C", "C", "C", "C", "C", "C", "C", "C", "C", "C", "C", "C", "C", "C", "C", "C", "C", "C", "C", "C", "C", "C", "C", "C", "C", "C", "C", "C", "C", "C", "C", "C", "C", "C", "C", "C", "C", "C", "C", "C", "C", "C", "C", "C", "C", "C", "C", "C", "C", "C", "C", "Ag", "Sb", "Ag", "Ag", "Sb", "Ag", "Sb", "Ag", "Ag", "Ag", "Ag", "Ag", "Ag", "Sb", "Sb", "Ag"], "cartesian_positions_angstrom": [[3.038, 5.32, -13.197], [0.418, 6.891, -12.55], [3.286, 2.685, -11.995], [0.728, 4.022, -12.01], [2.848, 7.536, -11.318], [3.726, 4.968, -10.095], [1.132, 2.008, -10.077], [1.202, 5.842, -9.857], [3.849, 0.553, -8.806], [1.262, 2.968, -7.94], [1.256, 4.567, -7.951], [3.773, 4.476, -7.933], [3.776, 2.831, -7.822], [0.014, 4.912, -7.147], [2.501, 4.91, -7.15], [2.116, 0.022, -7.11], [0.429, 0.032, -7.109], [0.022, 2.597, -7.07], [2.496, 2.598, -7.07], [2.482, 6.267, -6.328], [0.039, 6.283, -6.328], [2.454, 1.273, -6.262], [0.064, 1.275, -6.257], [2.505, 3.78, -6.113], [0.011, 3.777, -6.117], [3.775, 6.316, -5.432], [3.777, 1.245, -5.407], [1.264, 6.253, -5.357], [1.258, 1.295, -5.305], [3.779, 3.777, -5.285], [1.257, 3.785, -5.265], [3.78, 0.005, -4.497], [3.774, 5.049, -4.461], [1.258, -0.004, -4.457], [3.775, 2.506, -4.45], [1.26, 5.041, -4.426], [1.26, 2.524, -4.414], [2.518, 0.0, -3.561], [2.518, 2.518, -3.561], [2.518, 5.036, -3.561], [0.0, 0.0, -3.561], [0.0, 2.518, -3.561], [0.0, 5.036, -3.561], [2.518, 1.259, -2.67], [2.518, 3.777, -2.67], [2.518, 6.294, -2.67], [0.0, 1.259, -2.67], [0.0, 3.777, -2.67], [5.036, 6.294, -2.67], [3.777, 6.294, -1.78], [3.777, 1.259, -1.78], [3.777, 3.777, -1.78], [1.259, 6.294, -1.78], [1.259, 1.259, -1.78], [1.259, 3.777, -1.78], [3.777, 7.553, -0.89], [3.777, 2.518, -0.89], [3.777, 5.036, -0.89], [1.259, 7.553, -0.89], [1.259, 2.518, -0.89], [1.259, 5.036, -0.89], [0.0, 5.036, 0.0], [0.0, 0.0, 0.0], [0.0, 2.518, 0.0], [2.518, 5.036, 0.0], [2.518, 0.0, 0.0], [2.518, 2.518, 0.0], [0.0, 6.294, 0.89], [0.0, 1.259, 0.89], [0.0, 3.777, 0.89], [2.518, 6.294, 0.89], [2.518, 1.259, 0.89], [2.518, 3.777, 0.89], [1.259, 3.777, 1.78], [1.259, 6.294, 1.78], [1.259, 1.259, 1.78], [3.777, 3.777, 1.78], [3.777, 6.294, 1.78], [3.777, 1.259, 1.78], [1.259, 5.036, 2.67], [1.259, 7.553, 2.67], [1.259, 2.518, 2.67], [3.777, 5.036, 2.67], [3.777, 7.553, 2.67], [3.777, 2.518, 2.67], [2.518, 2.518, 3.561], [2.518, 5.036, 3.561], [2.518, 0.0, 3.561], [5.036, 2.518, 3.561], [5.036, 5.036, 3.561], [5.036, 0.0, 3.561], [2.518, 6.297, 4.445], [2.518, 1.257, 4.444], [2.518, 3.776, 4.441], [5.039, 3.777, 4.454], [5.038, 6.296, 4.456], [5.034, 1.256, 4.456], [1.279, 3.775, 5.335], [1.275, 1.255, 5.338], [3.762, 6.296, 5.342], [3.76, 1.26, 5.341], [1.276, 6.296, 5.344], [3.761, 3.774, 5.336], [1.279, 5.037, 6.222], [1.279, 2.511, 6.22], [3.76, 5.035, 6.223], [3.76, 2.516, 6.228], [1.27, 0.002, 6.24], [3.753, 7.556, 6.235], [0.01, 2.511, 7.05], [0.006, 5.037, 7.052], [5.021, 7.553, 7.074], [2.519, 5.035, 7.175], [2.516, 2.516, 7.176], [2.514, 0.002, 7.196], [0.023, 3.772, 7.875], [5.023, 1.268, 7.915], [5.019, 6.286, 7.911], [2.529, 3.776, 8.09], [2.502, 6.292, 8.121], [2.511, 1.263, 8.125], [3.901, 3.777, 8.838], [1.185, 3.771, 8.925], [1.151, 6.287, 8.934], [1.16, 1.266, 8.937], [3.858, 1.272, 8.95], [3.853, 6.281, 8.942], [0.712, 7.554, 9.64], [4.25, 4.999, 9.672], [4.259, 2.557, 9.677], [0.782, 5.025, 9.696], [0.787, 2.52, 9.712], [4.255, 7.549, 9.735], [2.878, 0.012, 11.537], [3.686, 3.817, 11.545], [1.241, 5.238, 11.889], [1.276, 2.334, 11.944], [0.824, 7.49, 13.626], [3.385, 5.928, 13.785], [3.071, 2.982, 14.602], [0.675, 4.554, 14.644], [2.898, 0.362, 15.726], [0.454, 1.935, 15.888], [3.005, 5.128, 16.52], [0.416, 6.694, 16.633], [3.028, 2.474, 17.667], [0.506, 4.039, 18.0], [3.089, 7.311, 18.634], [0.549, 1.158, 18.802]]}, "structure_relaxed_in_r2scan": {"lattice_angstrom": [[5.035, 0.0, 0.0], [0.0, 7.553, 0.0], [-0.615, -0.702, 32.76]], "species": ["Ag", "Ag", "Ag", "Ag", "Ag", "Sb", "Sb", "Ag", "Sb", "C", "C", "C", "C", "C", "C", "C", "C", "C", "C", "C", "C", "C", "C", "C", "C", "C", "C", "C", "C", "C", "C", "C", "C", "C", "C", "C", "C", "C", "C", "C", "C", "C", "C", "C", "C", "C", "C", "C", "C", "C", "C", "C", "C", "C", "C", "C", "C", "C", "C", "C", "C", "C", "C", "C", "C", "C", "C", "C", "C", "C", "C", "C", "C", "C", "C", "C", "C", "C", "C", "C", "C", "C", "C", "C", "C", "C", "C", "C", "C", "C", "C", "C", "C", "C", "C", "C", "C", "C", "C", "C", "C", "C", "C", "C", "C", "C", "C", "C", "C", "C", "C", "C", "C", "C", "C", "C", "C", "C", "C", "C", "C", "C", "C", "C", "C", "C", "C", "C", "C", "C", "C", "C", "C", "Ag", "Sb", "Ag", "Ag", "Sb", "Ag", "Sb", "Ag", "Ag", "Ag", "Ag", "Ag", "Ag", "Sb", "Sb", "Ag"], "cartesian_positions_angstrom": [[2.738, 5.329, -13.096], [0.342, 6.783, -12.438], [2.9, 2.668, -12.135], [0.358, 3.85, -12.101], [2.789, 7.541, -11.295], [3.721, 4.994, -10.136], [1.114, 1.987, -10.055], [1.203, 5.694, -9.922], [3.836, 0.603, -8.792], [1.261, 2.955, -7.936], [1.258, 4.567, -7.968], [3.779, 4.503, -7.952], [3.778, 2.796, -7.841], [0.01, 4.909, -7.156], [2.509, 4.906, -7.163], [2.126, 0.031, -7.133], [0.402, 0.031, -7.13], [0.02, 2.588, -7.068], [2.5, 2.589, -7.075], [2.484, 6.27, -6.342], [0.039, 6.275, -6.337], [2.455, 1.275, -6.26], [0.064, 1.276, -6.255], [2.507, 3.771, -6.127], [0.003, 3.77, -6.124], [3.778, 6.309, -5.438], [3.778, 1.235, -5.398], [1.262, 6.245, -5.365], [1.259, 1.298, -5.306], [3.772, 3.777, -5.288], [1.256, 3.781, -5.27], [3.773, -0.006, -4.491], [3.778, 5.047, -4.46], [1.262, -0.004, -4.464], [3.777, 2.504, -4.452], [1.258, 5.036, -4.428], [1.259, 2.52, -4.411], [2.518, 0.0, -3.561], [2.518, 2.518, -3.561], [2.518, 5.036, -3.561], [0.0, 0.0, -3.561], [0.0, 2.518, -3.561], [0.0, 5.036, -3.561], [2.518, 1.259, -2.67], [2.518, 3.777, -2.67], [2.518, 6.294, -2.67], [0.0, 1.259, -2.67], [0.0, 3.777, -2.67], [5.036, 6.294, -2.67], [3.777, 6.294, -1.78], [3.777, 1.259, -1.78], [3.777, 3.777, -1.78], [1.259, 6.294, -1.78], [1.259, 1.259, -1.78], [1.259, 3.777, -1.78], [3.777, 7.553, -0.89], [3.777, 2.518, -0.89], [3.777, 5.036, -0.89], [1.259, 7.553, -0.89], [1.259, 2.518, -0.89], [1.259, 5.036, -0.89], [0.0, 5.036, 0.0], [0.0, 0.0, 0.0], [0.0, 2.518, 0.0], [2.518, 5.036, 0.0], [2.518, 0.0, 0.0], [2.518, 2.518, 0.0], [0.0, 6.294, 0.89], [0.0, 1.259, 0.89], [0.0, 3.777, 0.89], [2.518, 6.294, 0.89], [2.518, 1.259, 0.89], [2.518, 3.777, 0.89], [1.259, 3.777, 1.78], [1.259, 6.294, 1.78], [1.259, 1.259, 1.78], [3.777, 3.777, 1.78], [3.777, 6.294, 1.78], [3.777, 1.259, 1.78], [1.259, 5.036, 2.67], [1.259, 7.553, 2.67], [1.259, 2.518, 2.67], [3.777, 5.036, 2.67], [3.777, 7.553, 2.67], [3.777, 2.518, 2.67], [2.518, 2.518, 3.561], [2.518, 5.036, 3.561], [2.518, 0.0, 3.561], [5.036, 2.518, 3.561], [5.036, 5.036, 3.561], [5.036, 0.0, 3.561], [2.523, 6.296, 4.445], [2.524, 1.258, 4.445], [2.523, 3.777, 4.448], [5.041, 3.777, 4.456], [5.036, 6.298, 4.457], [5.04, 1.255, 4.457], [1.28, 3.774, 5.341], [1.28, 1.258, 5.34], [3.764, 6.293, 5.342], [3.766, 1.256, 5.341], [1.278, 6.292, 5.339], [3.767, 3.774, 5.344], [1.288, 5.039, 6.228], [1.288, 2.51, 6.228], [3.769, 5.037, 6.231], [3.766, 2.512, 6.23], [1.277, -0.001, 6.236], [3.764, 7.551, 6.232], [0.016, 2.509, 7.056], [0.018, 5.036, 7.057], [5.03, 7.551, 7.072], [2.525, 5.042, 7.182], [2.524, 2.506, 7.184], [2.523, -0.007, 7.191], [0.037, 3.769, 7.888], [5.039, 1.264, 7.921], [5.03, 6.286, 7.917], [2.541, 3.774, 8.088], [2.522, 6.294, 8.135], [2.521, 1.251, 8.13], [3.905, 3.772, 8.842], [1.21, 3.767, 8.931], [1.177, 6.288, 8.938], [1.178, 1.256, 8.939], [3.862, 1.272, 8.958], [3.862, 6.279, 8.954], [0.727, 7.551, 9.625], [4.259, 4.996, 9.685], [4.259, 2.556, 9.705], [0.807, 5.022, 9.691], [0.823, 2.512, 9.728], [4.278, 7.55, 9.72], [3.024, 0.01, 11.63], [3.684, 3.814, 11.535], [1.246, 5.282, 11.856], [1.362, 2.342, 11.938], [0.391, 7.505, 13.412], [2.849, 5.988, 14.021], [2.444, 2.932, 14.593], [0.084, 4.415, 14.382], [2.113, 0.396, 15.892], [-0.259, 1.917, 15.855], [2.15, 5.146, 16.621], [-0.395, 6.605, 16.233], [2.489, 2.515, 17.744], [-0.189, 4.074, 17.958], [2.773, 7.311, 18.683], [0.204, 1.059, 18.629]]}}, {"contact_face": "(100)", "contact_strains_percent": [5.9, -6.1], "area_angstrom2": 31.7, "formula": "C110Ag21Sb7", "electron_barrier_eV": 4.32, "hole_barrier_eV": 0.98, "interface_energy_J_per_m2": 4.76, "k_mesh": [6, 6, 1], "largest_force_eV_per_angstrom": 0.27, "relaxation_settled": true, "thickest_mixed_layer_angstrom": 0.0, "contact_atoms": 28, "contact_atoms_over_3.6_angstrom_from_the_semiconductors": 20, "structure_from_the_learned_potential": {"lattice_angstrom": [[2.518, 5.035, 0.0], [-5.035, 2.518, 0.0], [-1.258, 2.538, 37.301]], "species": ["Ag", "Ag", "Sb", "Ag", "Ag", "Ag", "Ag", "Sb", "C", "C", "C", "C", "C", "C", "C", "C", "C", "C", "C", "C", "C", "C", "C", "C", "C", "C", "C", "C", "C", "C", "C", "C", "C", "C", "C", "C", "C", "C", "C", "C", "C", "C", "C", "C", "C", "C", "C", "C", "C", "C", "C", "C", "C", "C", "C", "C", "C", "C", "C", "C", "C", "C", "C", "C", "C", "C", "C", "C", "C", "C", "C", "C", "C", "C", "C", "C", "C", "C", "C", "C", "C", "C", "C", "C", "C", "C", "C", "C", "C", "C", "C", "C", "C", "C", "C", "C", "C", "C", "C", "C", "C", "C", "C", "C", "C", "C", "C", "C", "C", "C", "C", "C", "C", "C", "C", "C", "C", "C", "Sb", "Ag", "Ag", "Ag", "Ag", "Sb", "Ag", "Ag", "Sb", "Ag", "Ag", "Ag", "Ag", "Ag", "Ag", "Sb", "Sb", "Ag", "Ag", "Ag"], "cartesian_positions_angstrom": [[0.789, 5.125, -14.261], [0.955, 2.135, -14.158], [-1.655, 3.241, -14.147], [-1.751, 6.338, -14.116], [-2.52, 1.566, -11.901], [0.054, 3.73, -11.897], [-2.513, 4.66, -11.518], [-0.052, 0.278, -11.405], [-2.524, 6.287, -9.835], [0.012, 3.272, -9.734], [-2.518, 1.779, -9.691], [0.008, 1.682, -9.655], [-2.524, 3.335, -9.634], [-1.278, 6.349, -8.978], [1.275, 3.7, -8.973], [-1.239, 3.683, -8.916], [-1.269, 1.35, -8.888], [-3.775, 3.773, -8.861], [-1.233, 5.022, -8.092], [1.234, 5.034, -8.079], [-3.703, 5.019, -7.977], [-3.85, 2.525, -7.972], [-1.25, 2.52, -7.907], [-0.002, 5.031, -7.169], [-2.479, 5.036, -7.126], [2.482, 5.034, -7.12], [-2.538, 2.518, -7.088], [0.026, 2.516, -7.08], [-0.01, 6.287, -6.238], [-2.516, 6.293, -6.229], [0.008, 3.784, -6.226], [-0.002, 1.253, -6.215], [-2.515, 3.779, -6.222], [-1.263, 1.255, -5.34], [-1.26, 3.78, -5.336], [-1.259, 6.292, -5.339], [-3.775, 3.781, -5.33], [1.264, 3.777, -5.337], [-1.259, 5.036, -4.446], [-3.774, 2.518, -4.449], [1.261, 5.037, -4.448], [1.256, 2.521, -4.444], [-1.259, 2.515, -4.451], [0.0, 5.036, -3.561], [-2.518, 2.518, -3.561], [-2.518, 5.036, -3.561], [0.0, 0.0, -3.561], [0.0, 2.518, -3.561], [0.0, 6.294, -2.67], [-2.518, 3.777, -2.67], [-2.518, 6.294, -2.67], [0.0, 1.259, -2.67], [0.0, 3.777, -2.67], [1.259, 3.777, -1.78], [-1.259, 1.259, -1.78], [-1.259, 3.777, -1.78], [-1.259, 6.294, -1.78], [-3.777, 3.777, -1.78], [1.259, 5.036, -0.89], [-1.259, 2.518, -0.89], [-1.259, 5.036, -0.89], [-3.777, 2.518, -0.89], [1.259, 2.518, -0.89], [-2.518, 5.036, 0.0], [0.0, 0.0, 0.0], [0.0, 2.518, 0.0], [0.0, 5.036, 0.0], [-2.518, 2.518, 0.0], [-2.518, 6.294, 0.89], [0.0, 1.259, 0.89], [0.0, 3.777, 0.89], [-2.518, 1.259, 0.89], [-2.518, 3.777, 0.89], [-1.259, 3.777, 1.78], [-1.259, 6.294, 1.78], [-3.777, 3.777, 1.78], [1.259, 3.777, 1.78], [-1.259, 1.259, 1.78], [-1.259, 5.036, 2.67], [-3.777, 2.518, 2.67], [1.259, 2.518, 2.67], [1.259, 5.036, 2.67], [-1.259, 2.518, 2.67], [0.0, 2.518, 3.561], [0.0, 5.036, 3.561], [-2.518, 2.518, 3.561], [-2.518, 5.036, 3.561], [0.0, 0.0, 3.561], [0.004, 3.775, 4.447], [-2.512, 6.297, 4.449], [-0.012, 1.259, 4.453], [-2.525, 3.775, 4.448], [-2.518, 1.26, 4.452], [1.267, 3.777, 5.333], [-1.268, 3.769, 5.328], [-1.264, 1.254, 5.347], [-1.25, 6.296, 5.346], [-3.792, 3.768, 5.341], [-1.235, 5.03, 6.198], [1.237, 2.516, 6.195], [-1.299, 2.512, 6.237], [1.302, 5.031, 6.242], [-3.771, 2.517, 6.282], [-2.514, 5.034, 7.014], [0.074, 5.023, 7.088], [-0.073, 2.522, 7.084], [-5.003, 2.502, 7.207], [-2.542, 2.527, 7.201], [-0.002, 3.777, 7.966], [-2.533, 3.88, 8.008], [-2.5, 6.189, 8.024], [0.01, 6.22, 8.089], [-0.02, 1.311, 8.091], [1.246, 3.338, 8.743], [-1.251, 4.199, 8.772], [-3.786, 4.301, 8.81], [-1.25, 5.79, 8.852], [-1.264, 1.246, 8.949], [-1.323, 2.795, 10.514], [1.262, 4.666, 10.643], [-1.207, 6.254, 11.015], [-3.786, 4.095, 11.021], [-0.514, 1.326, 13.22], [-2.928, 5.781, 13.263], [-0.322, 4.663, 13.286], [-3.011, 2.624, 13.383], [-1.268, 2.793, 15.7], [1.291, 4.772, 15.761], [-1.247, 6.012, 15.784], [-3.824, 4.003, 15.801], [-2.939, 2.561, 18.208], [-0.448, 1.291, 18.209], [-0.374, 4.605, 18.21], [-2.941, 5.771, 18.211], [-1.26, 2.796, 20.716], [1.294, 4.773, 20.655], [-1.242, 6.016, 20.64], [-3.817, 4.0, 20.619]]}, "structure_relaxed_in_r2scan": {"lattice_angstrom": [[2.518, 5.035, 0.0], [-5.035, 2.518, 0.0], [-1.235, 2.419, 37.38]], "species": ["Ag", "Ag", "Sb", "Ag", "Ag", "Ag", "Ag", "Sb", "C", "C", "C", "C", "C", "C", "C", "C", "C", "C", "C", "C", "C", "C", "C", "C", "C", "C", "C", "C", "C", "C", "C", "C", "C", "C", "C", "C", "C", "C", "C", "C", "C", "C", "C", "C", "C", "C", "C", "C", "C", "C", "C", "C", "C", "C", "C", "C", "C", "C", "C", "C", "C", "C", "C", "C", "C", "C", "C", "C", "C", "C", "C", "C", "C", "C", "C", "C", "C", "C", "C", "C", "C", "C", "C", "C", "C", "C", "C", "C", "C", "C", "C", "C", "C", "C", "C", "C", "C", "C", "C", "C", "C", "C", "C", "C", "C", "C", "C", "C", "C", "C", "C", "C", "C", "C", "C", "C", "C", "C", "Sb", "Ag", "Ag", "Ag", "Ag", "Sb", "Ag", "Ag", "Sb", "Ag", "Ag", "Ag", "Ag", "Ag", "Ag", "Sb", "Sb", "Ag", "Ag", "Ag"], "cartesian_positions_angstrom": [[0.709, 5.277, -14.286], [0.924, 2.376, -14.111], [-1.739, 3.402, -14.172], [-1.823, 6.55, -14.003], [-2.436, 1.798, -11.91], [0.034, 3.905, -11.901], [-2.535, 4.706, -11.448], [-0.11, 0.272, -11.407], [-2.533, 6.296, -9.829], [0.002, 3.299, -9.757], [-2.52, 1.808, -9.682], [0.004, 1.692, -9.67], [-2.525, 3.347, -9.616], [-1.281, 6.358, -8.98], [1.263, 3.717, -8.97], [-1.241, 3.696, -8.908], [-1.27, 1.359, -8.903], [-3.782, 3.784, -8.862], [-1.234, 5.031, -8.095], [1.228, 5.048, -8.086], [-3.715, 5.032, -7.982], [-3.848, 2.534, -7.973], [-1.25, 2.53, -7.91], [-0.005, 5.037, -7.167], [-2.484, 5.038, -7.13], [2.477, 5.038, -7.125], [-2.534, 2.522, -7.087], [0.022, 2.524, -7.086], [-0.011, 6.292, -6.233], [-2.519, 6.297, -6.236], [0.013, 3.786, -6.228], [-0.003, 1.262, -6.219], [-2.516, 3.783, -6.219], [-1.263, 1.262, -5.34], [-1.255, 3.78, -5.34], [-1.264, 6.291, -5.341], [-3.778, 3.779, -5.33], [1.264, 3.782, -5.338], [-1.261, 5.035, -4.45], [-3.774, 2.516, -4.449], [1.261, 5.041, -4.45], [1.256, 2.523, -4.448], [-1.258, 2.522, -4.449], [0.0, 5.036, -3.561], [-2.518, 2.518, -3.561], [-2.518, 5.036, -3.561], [0.0, 0.0, -3.561], [0.0, 2.518, -3.561], [0.0, 6.294, -2.67], [-2.518, 3.777, -2.67], [-2.518, 6.294, -2.67], [0.0, 1.259, -2.67], [0.0, 3.777, -2.67], [1.259, 3.777, -1.78], [-1.259, 1.259, -1.78], [-1.259, 3.777, -1.78], [-1.259, 6.294, -1.78], [-3.777, 3.777, -1.78], [1.259, 5.036, -0.89], [-1.259, 2.518, -0.89], [-1.259, 5.036, -0.89], [-3.777, 2.518, -0.89], [1.259, 2.518, -0.89], [-2.518, 5.036, 0.0], [0.0, 0.0, 0.0], [0.0, 2.518, 0.0], [0.0, 5.036, 0.0], [-2.518, 2.518, 0.0], [-2.518, 6.294, 0.89], [0.0, 1.259, 0.89], [0.0, 3.777, 0.89], [-2.518, 1.259, 0.89], [-2.518, 3.777, 0.89], [-1.259, 3.777, 1.78], [-1.259, 6.294, 1.78], [-3.777, 3.777, 1.78], [1.259, 3.777, 1.78], [-1.259, 1.259, 1.78], [-1.259, 5.036, 2.67], [-3.777, 2.518, 2.67], [1.259, 2.518, 2.67], [1.259, 5.036, 2.67], [-1.259, 2.518, 2.67], [0.0, 2.518, 3.561], [0.0, 5.036, 3.561], [-2.518, 2.518, 3.561], [-2.518, 5.036, 3.561], [0.0, 0.0, 3.561], [0.002, 3.775, 4.445], [-2.511, 6.294, 4.45], [-0.002, 1.258, 4.451], [-2.52, 3.777, 4.447], [-2.513, 1.261, 4.452], [1.266, 3.777, 5.331], [-1.263, 3.774, 5.328], [-1.258, 1.258, 5.346], [-1.247, 6.298, 5.344], [-3.784, 3.77, 5.343], [-1.234, 5.032, 6.196], [1.243, 2.517, 6.197], [-1.293, 2.516, 6.237], [1.296, 5.034, 6.237], [-3.78, 2.517, 6.277], [-2.506, 5.039, 7.018], [0.068, 5.028, 7.092], [-0.068, 2.527, 7.087], [-5.009, 2.501, 7.206], [-2.546, 2.525, 7.195], [0.0, 3.779, 7.974], [-2.522, 3.871, 8.014], [-2.492, 6.201, 8.019], [0.014, 6.23, 8.083], [-0.014, 1.313, 8.092], [1.258, 3.339, 8.727], [-1.249, 4.203, 8.783], [-3.771, 4.316, 8.796], [-1.248, 5.81, 8.868], [-1.265, 1.251, 8.942], [-1.36, 2.778, 10.518], [1.249, 4.692, 10.561], [-1.217, 6.409, 11.014], [-3.684, 4.302, 11.022], [-0.561, 1.48, 13.099], [-2.985, 5.882, 13.289], [-0.323, 4.858, 13.214], [-3.062, 2.729, 13.401], [-1.267, 2.894, 15.636], [1.291, 4.88, 15.742], [-1.276, 6.099, 15.81], [-3.83, 4.078, 15.894], [-2.932, 2.58, 18.245], [-0.489, 1.333, 18.251], [-0.418, 4.584, 18.237], [-2.931, 5.877, 18.249], [-1.264, 2.866, 20.848], [1.297, 4.847, 20.752], [-1.27, 6.068, 20.68], [-3.825, 4.051, 20.615]]}}], "notes_on_the_results": {"notes": ["the relaxation of cell 3 stopped before it had settled, so those values aren't a fully relaxed interface's"]}, "run_times": ["structure search with the learned potential PET-MAD, 5 runs (87 to 204 atoms): 582 to 978 s each on 16 vCPUs (AMD EPYC, Intel Xeon).", "r²SCAN relaxation in our DFT code, 4 runs (87 to 149 atoms): 132 to 741 s each on 16 vCPUs (AMD EPYC, Intel Xeon).", "r²SCAN single point in our DFT code (140 atoms): 192 s on 16 vCPUs (AMD EPYC).", "r²SCAN single point in our DFT code, 3 runs (87 to 149 atoms): 47 to 176 s each on 16 vCPUs (AMD EPYC)."]}